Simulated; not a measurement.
{"formula": "Ti6Sn2C", "space_group": "Fm-3m", "property": "relaxed structure and formation energy", "method": {"name": "r²SCAN", "program": "dft", "known_error": "On alloys and other crystals with few anions or none in our tests, it missed measured formation enthalpies by 0.05 eV per atom and volumes by 1.5% on average. Its competing phases and elements may have used any of our builds. Put on one zero, their energies agreed within 0.13 meV per atom in nine of ten, but about one magnetic run in fifty ended in another state."}, "notes": ["A learned potential took the relaxation's first steps, and DFT finished it. No distortion of lower symmetry was looked for, except any that an order of spins or orbitals brings, so the crystal may be unstable against one.", "The values with spin–orbit coupling rest on a further run, with no atom moved. All the others leave it out.", "The hull is built from a list of measured and predicted phases of these elements, in the same method. Most of those were relaxed by a learned potential and then loosely by DFT, which in a few left the potential's cell as it was.", "In our tests the cohesive energies of 22 transition metals missed by 0.4 eV per atom on average, and a compound carries its elements' errors in proportion.", "The states at the Fermi level are averaged over about 0.1 eV.", "r²SCAN puts grey tin, the reference for Sn, about 0.1 eV per atom too far below white tin, the metal (against the real difference in Mehl et al., arXiv:2010.07168). So a metal's formation energy can be about 0.1 eV too high for each Sn atom, as our fit to measured intermetallics also finds, with a wide scatter. That changes its energy above the hull only where elemental Sn is a competing phase."], "structure": {"cell": {"a": 8.368}, "sites": [["Ti", "24e", 0.256, 0, 0], ["Sn", "8c", 0.25, 0.25, 0.25], ["C", "4a", 0, 0, 0]], "relaxed_in": "r²SCAN", "before_relaxation": {"source": "a calculated one from the Alexandria database", "space_group": "Fm-3m", "cell": {"a": 8.398}, "sites": [["Ti", "24e", 0.2558, 0, 0], ["Sn", "8c", 0.25, 0.25, 0.25], ["C", "4a", 0, 0, 0]]}}, "values": {"formation_energy_eV_per_atom": -0.519, "energy_above_hull_meV_per_atom": 28, "cohesive_energy_eV_per_atom": 5.21, "band_gap_eV": 0.0, "states_at_fermi_level_per_eV_per_atom": 0.34, "unenhanced_sommerfeld_coefficient_mJ_per_K2_per_mol_of_atoms": 0.8, "density_g_per_cm3": 6.08, "volume_Å3_per_atom": 16.28, "magnetic_order": "none", "formation_energy_with_spin_orbit_eV_per_atom": -0.519, "band_gap_with_spin_orbit_eV": 0.0, "states_at_fermi_level_with_spin_orbit_per_eV_per_atom": 0.34, "dimensions_of_bonding": 3, "is_polar": false, "nearest_neighbours_Å": {"Ti–C": 2.14, "Ti–Sn": 2.96}, "neighbours": {"Ti": "1 C at 2.14 Å, 8 Ti (4 at 2.89 and 4 at 3.03 Å) and 4 Sn at 2.96 Å", "Sn": "12 Ti at 2.96 Å [cuboctahedron]", "C": "6 Ti at 2.14 Å [CTi₆ octahedron]"}, "lowest_mixture_of_other_formulas": [{"formula": "Ti3SnC", "space_group": "Cmcm", "share_of_atoms": 0.556, "formation_energy_eV_per_atom": -0.708, "structure_is_from": "Alexandria"}, {"formula": "Ti3Sn", "space_group": "Pm-3n", "share_of_atoms": 0.444, "formation_energy_eV_per_atom": -0.344, "structure_is_by_analogy": true}], "energy_above_that_mixture_meV_per_atom": 28}, "notes_on_the_results": {"notes": ["The formation energy is relative to ω-Ti (lower in r²SCAN than its usual form), grey Sn and graphite.", "Another structure of this formula, one built by analogy with a form of Ti₆Sn₂N, in space group P-3m1, lies 21 meV per atom below the crystal. That structure has a formation energy of −0.540 eV per atom and 16.5 Å³ per atom, and is listed with 9 atoms in its primitive cell. On its own mesh of k-points, that structure's gap is zero in r²SCAN.", "The relaxed crystal is itself among the listed phases, one from Alexandria.", "No lower state came from starting with parallel spins. The first, coarse run had moments, which died in the relaxation."]}, "run_times": {"relaxation_and_ground_state": ["The learned potential PET-MAD, first guess at the structure, which DFT may not use (9 atoms): 18 s on 4 vCPUs (AMD EPYC).", "r²SCAN single point, 5 runs (9 atoms): from 5 s (6×6×6 k-mesh, light settings) to 10 s (9×9×9 k-mesh) on 4 vCPUs (AMD EPYC), summing to 42 s.", "r²SCAN relaxation, 2 runs (9 atoms, 7×7×7 k-mesh, spin-polarised): 9 s (6 steps) and 16 s (7 steps) on 16 vCPUs (AMD EPYC).", "r²SCAN single point with band energies (9 atoms, 7×7×7 k-mesh, bands at 68 k-points): 12 s on 4 vCPUs (AMD EPYC).", "r²SCAN single point with density of states (9 atoms, 5×5×5 k-mesh, 10×10×10 k-mesh for the density of states): 7 s on 4 vCPUs (AMD EPYC).", "r²SCAN+SOC single point with density of states (9 atoms, 5×5×5 k-mesh, 10×10×10 k-mesh for the density of states): 25 s on 16 vCPUs (AMD EPYC).", "Together these used 19 vCPU-minutes."]}}